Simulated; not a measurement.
{"formula": "NiRuAl2", "space_group": "Fm-3m", "property": "Bader charges", "method": {"name": "r²SCAN, with Bader's analysis of the density", "program": "our DFT code", "known_error": "In our tests on over 100 crystals, our DFT code's and VASP's mean charges of an element differed by 0.01 e in the median, and by about 0.3 e at most, in perchlorates, where our DFT code's match a calculation with all the electrons."}, "notes": ["A Bader charge is not an oxidation state: in a salt it's usually smaller, and in an alloy it also counts how the atoms share the space.", "Our own script averages the atoms' charges, and gives any maximum of the density on a bond between two like atoms of a non-metal or metalloid to those atoms.", "Electrons between the atoms, as in an electride, count as an atom's unless the density has a maximum there."], "structure": {"cell": {"a": 5.846}, "sites": [["Ni", "4a", 0, 0, 0], ["Ru", "4b", 0.5, 0.5, 0.5], ["Al", "8c", 0.25, 0.25, 0.25]], "relaxed_in": "r²SCAN", "starting_structure": "a calculated one from the Open Quantum Materials Database"}, "values": {"mean_charges_e": {"Ni": -1.21, "Ru": -2.83, "Al": 2.02}, "mean_basin_volumes_Å3": {"Ni": 15.4, "Ru": 24.1, "Al": 5.2}}, "ground_state": {"method": "r²SCAN", "program": "our DFT code", "energy_above_hull_meV_per_atom": 45, "magnetic_order": "none"}, "notes_on_the_results": {"notes": ["The remaining notes are on the crystal's structure and ground state.", "The crystal lies 45 meV per atom above another structure of this formula, one from OQMD in space group P4/mmm."]}, "run_times": {"this_property": ["Our DFT code, r²SCAN single point with Bader charges (4 atoms, 16×16×16 k-mesh): 14 s on 4 vCPUs (Intel Xeon)."]}}